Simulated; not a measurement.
{"property": "core-level binding energies and their shifts (XPS)", "surface": "bare Ta(110)", "species": "What this step leaves on the surface.", "step": "Further dissociation, on bare Ta(110): first W(CO)₆ dissociates at its bond to CO; and in this step the fragment gives CO to the face", "equation": "W(CO)₅* → W(CO)₄* + CO*", "notation": "A star marks what is bound to the surface. CO is carbonyl.", "molecules": ["W(CO)₆, hexacarbonyltungsten"], "structure_from": "r²SCAN+rVV10 in our DFT code relaxed it, after a search with a learned potential. Nothing here shows that the step occurs, and the product may have lower forms.", "series": ["Core levels after a step on several surfaces: first W(CO)₆ dissociates at its bond to CO; and in this step the fragment gives CO to the face, changing the surface", "Core levels after a step on bare Ta(110): first WL₆ dissociates at its bond to L; and in this step the fragment gives L to the face, changing the ligand L", "Core levels after a step on bare Ta(110): W(CO)₆ loses one CO after another, the first as it arrives from the gas, changing the number of ligands already lost"], "slab": "The slab was cut from the bulk crystal, with 4 atomic layers. The lowest 2 are held at the bulk's places. Here its cell has 64 Ta, W, 6 C and 6 O in all, on 1.23 nm², which makes 0.81 of the added species per nm².", "definition": "A binding energy is the energy that takes one electron out of that atom's core shell, with the other electrons relaxed and the nuclei held, as in the main line of an X-ray photoelectron spectrum (XPS). It counts from the Fermi level. For a shift from a gas, the clean face's work function is added. A shift is this line less the other, so that a positive one is a higher binding energy. Its initial-state part is the change in the depth of the shell's Kohn–Sham level without a hole, and its final-state part is the rest, which is negative where the hole is better screened. Satellites, multiplets and vibrations are left out.", "method": "Plane-wave PAW DFT in VASP 6.6.1, in r²SCAN, RPBE and PBEsol, all on that one structure, with a cutoff of 450 eV, real-space projectors, Gaussian smearing of 0.15 eV, a shifted 3×3 mesh, and the Coulomb kernel cut off across the vacuum. The PAW files are Ta_pv, W_sv_GW, C and O. Each energy is the difference of two self-consistent total energies, with and without the hole (ΔSCF). The hole is spherical and has no spin, and the rest of the core is frozen. The runs have no spin. The electron goes to the Fermi level. Our own classical correction, for a charge and its mirror image with the calculated dipole, takes out the repulsion of the hole's periodic images. Charges are Bader's, from critic2, and count the hole's own. They're only a rough guide to a shift, since a hole makes its atom's basin swell, and the border between two atoms of one element moves easily. So a species' gain of Bader electrons overstates what the hole draws from the slab, most of all where its atom is bonded to the surface. A bond here is a distance within about 0.4 Å of the sum of two covalent radii.", "scale": "The calculation gives only differences, so each functional is made to match one measured line of each element, which no shift depends on: W 4f7/2 at 31.4 eV from the Fermi level in tungsten (as given by the X-Ray Data Booklet); O 1s at 539.9 eV in H2O gas (as given by Ozaki et al., 2016); C 1s at 290.84 eV in CH4 gas (as given by Wang and Chong, 2025); Ta 4f7/2 at 21.6 eV from the Fermi level in tantalum (as given by the X-Ray Data Booklet).", "known_errors": "Our lab check was on faces of metals, clean and with atoms or small molecules. r²SCAN missed 19 measured shifts of the substrate's own top atoms by 0.07 eV on average, or 20% of their mean size (RPBE by 0.06 eV and PBEsol by 0.06 eV), and by 0.1 at most, and had the right sign in 15 of the 15 of 0.2 eV or more. It missed 34 binding energies by 0.20 eV on average, or 0.05% (RPBE by 0.26 eV and PBEsol by 0.27 eV), and by 0.7 at most. In a change of those from one species or surface to another it missed by 0.29 eV, or 23% of the changes' mean size. That met our own marks. It had no case like this one, with such a species on this sort of substrate, so these values' errors may be larger. A transition metal's own line in a compound is less sure: r²SCAN missed 6 measured shifts of Ti, Cr, Fe and Co between gases by 0.45 eV on average, or 18% (HSE06 by 0.30 eV). The scale of W is set in a metallic crystal, and carries over to other materials less well. On such scales r²SCAN's binding energies of gases were off from measurements by -0.1 to +0.1 eV for Sn, -1.2 to -0.3 eV for Ti, -1.1 to -0.3 eV for Cr, +0.3 to +0.4 eV for Fe and +0.2 to +0.9 eV for Co (at most 0.3%), and no other element was tested. A distance between such a line and another element's has that error too, and shifts between like compounds should be surer. On the molecules by which we chose the PAW files, r²SCAN's shifts differed on average from those of all-electron PySCF, whose whole core relaxes, by 0.07 eV for W (1%; 4 molecules; 0.03 eV in the final-state part alone), 0.03 eV for O (2%; 8 molecules; 0.05 eV in the final-state part alone), 0.05 eV for C (1%; 10 molecules; 0.03 eV in the final-state part alone) and 0.19 eV for Ta (6%; 3 molecules; 0.07 eV in the final-state part alone). In tests on Al, Cu or Ru, a line moved by 0.02 eV on average and 0.07 at most with the holes twice as far apart, at the same coverage (6 holes, in PBEsol); by 0.01 eV on average and 0.02 at most with a finer k-mesh (6 holes, in PBEsol); by 0.04 eV on average and 0.14 at most with a cutoff of 600 eV and exact projectors (6 holes, in r²SCAN). At the top of a tall species the holes' distance moved one by 0.11 eV. No thicker slab of a metal was tested. No shift of a surface species from a free molecule was checked against measurements, and such a one also has the error of the face's vacuum level. The lines are for this coverage, and include the field of the species in the other cells. In three PBEsol tests outside metals, a quarter of the coverage moved a line by 0.14 to 0.37 eV, or 14 to 27% of the species' change to the vacuum level. A line also depends on its structure: bonds 0.02 Å shorter moved one molecule's Hf 4f by 0.22 eV.", "not_calculated": "The lines of 4 further sorts of atom in or beside the species.", "substrate": {"about": "Its own lines are of a hole in a supercell of 64 atoms of the bulk crystal, at the slab's calculated lattice. The scales' crystals have lattices of their own, so even a pure metal's line can differ a little from the one that sets its scale.", "binding_energy_eV": {"Ta 4f7/2": {"r²SCAN": 21.57, "RPBE": 21.57, "PBEsol": 21.57}}, "clean_face's_work_function_eV": {"r²SCAN": 4.89, "RPBE": 4.66, "PBEsol": 4.88}, "work_function_with_the_species_in_r²SCAN_eV": 4.91}, "lines": [{"line": "W 4f7/2", "atom": "W1", "which_is": "W in C4O4W, bonded to 4 C, and to 2 Ta of the surface", "atoms_like_it_with_itself": 1, "bond_lengths_ang": {"C": [2.01, 2.04, 2.15, 2.26], "surface Ta": [2.65, 2.78]}, "height_over_the_clean_face's_outermost_heavy_atom_ang": 2.1, "binding_energy_eV": {"r²SCAN": 31.25, "RPBE": 31.23, "PBEsol": 31.22}, "in_r²SCAN": {"bader_charge_without_and_with_the_hole_e": [1.14, 0.71], "species'_gain_of_bader_electrons_with_the_hole": 1.07, "correction_for_the_hole's_images_already_included_eV": 0.0}}, {"line": "O 1s", "atom": "O2", "which_is": "O in C4O4W, bonded to C, and to 3 Ta of the surface", "atoms_like_it_with_itself": 3, "bond_lengths_ang": {"C": [1.4], "surface Ta": [2.24, 2.24, 2.31]}, "height_over_the_clean_face's_outermost_heavy_atom_ang": 1.5, "binding_energy_eV": {"r²SCAN": 532.1, "RPBE": 532.1, "PBEsol": 532.28}, "in_r²SCAN": {"bader_charge_without_and_with_the_hole_e": [-1.2, -0.78], "species'_gain_of_bader_electrons_with_the_hole": 0.76, "range_of_the_like_atoms'_initial-state_shifts_from_this_one_eV": [-0.05, 0.01], "correction_for_the_hole's_images_already_included_eV": 0.0}}, {"line": "C 1s", "atom": "C3", "which_is": "C in CO, bonded to O, and to 4 Ta of the surface", "atoms_like_it_with_itself": 1, "bond_lengths_ang": {"O": [1.34], "surface Ta": [2.01, 2.22, 2.37, 2.48]}, "height_over_the_clean_face's_outermost_heavy_atom_ang": 1.1, "binding_energy_eV": {"r²SCAN": 284.05, "RPBE": 284.12, "PBEsol": 284.34}, "in_r²SCAN": {"bader_charge_without_and_with_the_hole_e": [-0.4, -0.82], "species'_gain_of_bader_electrons_with_the_hole": 1.02, "correction_for_the_hole's_images_already_included_eV": 0.0}}, {"line": "O 1s", "atom": "O4", "which_is": "O in CO, bonded to C, and to 2 Ta of the surface", "atoms_like_it_with_itself": 1, "bond_lengths_ang": {"C": [1.34], "surface Ta": [2.18, 2.21]}, "height_over_the_clean_face's_outermost_heavy_atom_ang": 1.7, "binding_energy_eV": {"r²SCAN": 531.52, "RPBE": 531.55, "PBEsol": 531.72}, "in_r²SCAN": {"bader_charge_without_and_with_the_hole_e": [-1.18, -0.77], "species'_gain_of_bader_electrons_with_the_hole": 0.83, "correction_for_the_hole's_images_already_included_eV": 0.0}}, {"line": "C 1s", "atom": "C5", "which_is": "C in CO, bonded to O, and to 3 Ta of the surface", "atoms_like_it_with_itself": 1, "bond_lengths_ang": {"O": [1.35], "surface Ta": [2.01, 2.2, 2.22]}, "height_over_the_clean_face's_outermost_heavy_atom_ang": 1.3, "binding_energy_eV": {"r²SCAN": 283.79, "RPBE": 283.86, "PBEsol": 284.1}, "in_r²SCAN": {"bader_charge_without_and_with_the_hole_e": [-0.37, -0.77], "species'_gain_of_bader_electrons_with_the_hole": 1.01, "correction_for_the_hole's_images_already_included_eV": 0.0}}, {"line": "C 1s", "atom": "C6", "which_is": "C in C4O4W, bonded to O and W, and to 3 Ta of the surface", "atoms_like_it_with_itself": 1, "bond_lengths_ang": {"O": [1.43], "W": [2.15], "surface Ta": [2.21, 2.21, 2.45]}, "height_over_the_clean_face's_outermost_heavy_atom_ang": 1.5, "binding_energy_eV": {"r²SCAN": 284.08, "RPBE": 284.15, "PBEsol": 284.38}, "in_r²SCAN": {"bader_charge_without_and_with_the_hole_e": [-0.58, -0.89], "species'_gain_of_bader_electrons_with_the_hole": 0.96, "correction_for_the_hole's_images_already_included_eV": 0.0}}, {"line": "C 1s", "atom": "C7", "which_is": "C in C4O4W, bonded to O and W, and to 3 Ta of the surface", "atoms_like_it_with_itself": 2, "bond_lengths_ang": {"O": [1.4], "W": [2.26], "surface Ta": [2.1, 2.23, 2.38]}, "height_over_the_clean_face's_outermost_heavy_atom_ang": 1.5, "binding_energy_eV": {"r²SCAN": 284.38, "RPBE": 284.44, "PBEsol": 284.67}, "in_r²SCAN": {"bader_charge_without_and_with_the_hole_e": [-0.5, -0.85], "species'_gain_of_bader_electrons_with_the_hole": 0.98, "correction_for_the_hole's_images_already_included_eV": 0.0}}, {"line": "O 1s", "atom": "O8", "which_is": "O in C4O4W, bonded to C", "atoms_like_it_with_itself": 1, "bond_lengths_ang": {"C": [1.15]}, "height_over_the_clean_face's_outermost_heavy_atom_ang": 4.6, "doubt": "The hole draws much of an electron from the slab, although it lies over 4 Å above the surface. That state may be weak in a spectrum, whose main line would then lie higher.", "binding_energy_eV": {"r²SCAN": 532.03, "RPBE": 531.97, "PBEsol": 532.04}, "in_r²SCAN": {"bader_charge_without_and_with_the_hole_e": [-1.12, -0.73], "species'_gain_of_bader_electrons_with_the_hole": 0.92, "correction_for_the_hole's_images_already_included_eV": -0.01}}, {"line": "C 1s", "atom": "C9", "which_is": "C in C4O4W, bonded to O and W", "atoms_like_it_with_itself": 1, "bond_lengths_ang": {"O": [1.15], "W": [2.01]}, "height_over_the_clean_face's_outermost_heavy_atom_ang": 3.7, "binding_energy_eV": {"r²SCAN": 285.44, "RPBE": 285.27, "PBEsol": 285.46}, "in_r²SCAN": {"bader_charge_without_and_with_the_hole_e": [0.81, 0.16], "species'_gain_of_bader_electrons_with_the_hole": 0.98, "correction_for_the_hole's_images_already_included_eV": 0.0}}, {"line": "Ta 4f7/2", "atom": "Ta10", "which_is": "surface Ta bonded to 10 Ta, and to 2 C and 2 O of the species", "atoms_like_it_with_itself": 2, "bond_lengths_ang": {"Ta": "2.80 to 3.65", "species C": [2.21, 2.22], "species O": [2.21, 2.23]}, "height_over_the_clean_face's_outermost_heavy_atom_ang": 0.0, "binding_energy_eV": {"r²SCAN": 22.37, "RPBE": 22.3, "PBEsol": 22.28}, "shifts": [{"from": "the substrate's own line", "eV": {"r²SCAN": 0.8, "RPBE": 0.73, "PBEsol": 0.71}, "initial-state_part_in_r²SCAN_eV": 0.75, "final-state_part_in_r²SCAN_eV": 0.05}], "in_r²SCAN": {"bader_charge_without_and_with_the_hole_e": [0.76, 0.06], "range_of_the_like_atoms'_initial-state_shifts_from_this_one_eV": [0.0, 0.1], "correction_for_the_hole's_images_already_included_eV": 0.0}}, {"line": "Ta 4f7/2", "atom": "Ta11", "which_is": "surface Ta bonded to 10 Ta, and to 2 C and W of the species", "atoms_like_it_with_itself": 2, "bond_lengths_ang": {"Ta": "2.72 to 3.60", "species C": [2.15, 2.21], "species W": [2.65]}, "height_over_the_clean_face's_outermost_heavy_atom_ang": 0.0, "binding_energy_eV": {"r²SCAN": 22.06, "RPBE": 22.0, "PBEsol": 21.97}, "shifts": [{"from": "the substrate's own line", "eV": {"r²SCAN": 0.49, "RPBE": 0.43, "PBEsol": 0.41}, "initial-state_part_in_r²SCAN_eV": 0.33, "final-state_part_in_r²SCAN_eV": 0.16}], "in_r²SCAN": {"bader_charge_without_and_with_the_hole_e": [0.66, -0.12], "range_of_the_like_atoms'_initial-state_shifts_from_this_one_eV": [0.0, 0.34], "correction_for_the_hole's_images_already_included_eV": 0.0}}, {"line": "Ta 4f7/2", "atom": "Ta12", "which_is": "surface Ta bonded to 10 Ta, and to 2 C and O of the species", "atoms_like_it_with_itself": 1, "bond_lengths_ang": {"Ta": "2.73 to 3.65", "species C": [2.01, 2.22], "species O": [2.27]}, "height_over_the_clean_face's_outermost_heavy_atom_ang": 0.0, "binding_energy_eV": {"r²SCAN": 22.16, "RPBE": 22.09, "PBEsol": 22.07}, "shifts": [{"from": "the substrate's own line", "eV": {"r²SCAN": 0.6, "RPBE": 0.53, "PBEsol": 0.5}, "initial-state_part_in_r²SCAN_eV": 0.45, "final-state_part_in_r²SCAN_eV": 0.15}], "in_r²SCAN": {"bader_charge_without_and_with_the_hole_e": [0.69, 0.0], "correction_for_the_hole's_images_already_included_eV": 0.0}}, {"line": "Ta 4f7/2", "atom": "Ta13", "which_is": "surface Ta bonded to 10 Ta, and to O and C of the species", "atoms_like_it_with_itself": 5, "bond_lengths_ang": {"Ta": "2.78 to 3.39", "species O": [2.17], "species C": [2.45]}, "height_over_the_clean_face's_outermost_heavy_atom_ang": 0.1, "binding_energy_eV": {"r²SCAN": 22.3, "RPBE": 22.25, "PBEsol": 22.24}, "shifts": [{"from": "the substrate's own line", "eV": {"r²SCAN": 0.73, "RPBE": 0.68, "PBEsol": 0.67}, "initial-state_part_in_r²SCAN_eV": 0.78, "final-state_part_in_r²SCAN_eV": -0.05}], "in_r²SCAN": {"bader_charge_without_and_with_the_hole_e": [0.33, -0.41], "range_of_the_like_atoms'_initial-state_shifts_from_this_one_eV": [-0.17, 0.08], "correction_for_the_hole's_images_already_included_eV": 0.0}}], "agreement_of_the_functionals": {"shifts_whose_sign_they_agree_on": 4, "shifts_whose_sign_they_disagree_on": 0, "their_mean_span": "0.08 eV, or 13% of the shifts' mean size"}, "clean_face's_top_atoms'_binding_energies_in_r²SCAN_eV": ["Ta bonded to 10 Ta, 0.0 Å deep: 21.91", "Ta bonded to 14 Ta, 2.2 Å deep: 21.58"], "structure": {"about": "In Å, with z along the outward normal. The atoms with lines are numbered, and the rest of the species and the slab's nearest atoms follow.", "cell_ang": [[11.41, 0.0, 0.0], [-3.803, 10.757, 0.0], [0.0, 0.0, 22.0]], "atoms": ["W1 0.00 0.00 0.00", "O2 -3.09 0.53 -0.58", "C3 3.30 0.25 -0.98", "O4 3.49 -0.92 -0.35", "C5 4.51 3.42 -0.73", "C6 0.61 -1.99 -0.53", "C7 -0.08 2.18 -0.58", "O8 -1.54 1.15 2.51", "C9 -0.96 0.72 1.62", "Ta10 2.09 -1.30 -2.02", "Ta11 -0.83 -1.39 -2.09", "Ta12 4.21 1.67 -2.07", "Ta13 0.24 -3.95 -1.95", "C -1.92 -0.22 -0.66", "O 5.59 2.63 -0.54", "O 1.64 -2.97 -0.61", "O -1.13 3.11 -0.54", "Ta 3.16 4.34 -1.88", "Ta 1.36 1.46 -1.93", "Ta 4.96 -1.15 -1.94", "Ta 6.08 4.30 -1.99", "Ta 0.30 4.12 -1.91", "Ta -1.59 1.47 -2.06", "Ta -3.60 -1.15 -1.97", "Ta -4.44 1.58 -2.02", "Ta 3.13 -3.93 -2.01", "Ta -2.48 4.17 -2.03", "Ta -1.69 -2.58 -4.38", "Ta 5.09 2.89 -4.35", "Ta 1.18 -2.58 -4.33", "Ta -0.66 -5.22 -4.34", "Ta 0.29 0.14 -4.28", "Ta -2.68 -3.88 -2.08", "Ta 3.13 0.16 -4.37", "Ta 2.22 2.87 -4.25", "Ta 5.97 0.17 -4.28", "Ta -2.60 0.13 -4.33", "Ta 4.06 -2.54 -4.28", "Ta 2.20 -5.23 -4.29"]}, "run_times": ["the ground state of a slab in VASP, in PBEsol and then RPBE and then r²SCAN (77 atoms): 2,343 s on 16 vCPUs (AMD EPYC).", "a core hole of a slab in VASP, in PBEsol and then RPBE and then r²SCAN, 13 runs (77 atoms): 1,950 to 4,548 s each on 16 vCPUs (AMD EPYC, Intel Xeon)."]}